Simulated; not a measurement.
{"title": "The residual resistivity of amorphous RuAl", "composition, at.%": {"Ru": 50.0, "Al": 50.0}, "the perfect crystal": "RuAl (CsCl type), Pm-3m (221)", "series": ["The residual resistivity of amorphous Ru–Al", "The residual resistivity of RuAl (CsCl type) as it loses its order", "The residual resistivity of amorphous aluminides"], "method": "The Kubo–Greenwood formula, summed by our own script on the levels and velocities of plane-wave PAW DFT in VASP 6.6.1, in r²SCAN, PBEsol and LDA, all on structures that PBEsol relaxed at 400 eV on 2×2×2 k-points. Each method has one self-consistent run on each cell, on 8 other inequivalent k-points, at 400 eV, with a Gaussian smearing of 0.1 eV and the PBE PAW datasets Al and Ru. The runs have no spin, and no moments were tried. A periodic cell conducts perfectly by itself, so each one's conductivity, as a mean over directions, was summed with an added scattering rate η of 0.1 to 0.5 eV (a Lorentzian's half width), and fitted to 1/(ρ + aη) + cη. The result is the cells' mean ρ, and the extrapolation is our own. The atoms are at rest, so it leaves out phonons, as well as grain boundaries, surfaces, spin–orbit coupling and localisation beyond the cell.", "structures found by": "Three glasses of 140 atoms in a cube were quenched on the learned potential PET-MAD-XS, which has no spin, with every mass set to 40 u. Each random packing was held at 4200 K for 4 ps, cooled to 1260 K at a fixed volume, in 20 ps, and then further at zero pressure. The learned potential PET-MAD relaxed its atoms, and PBEsol then relaxed those and its volume. That is a far faster quench than any real one, and a deposited film may be less dense, differently ordered, partly crystalline or of several phases.", "our tests": "We haven't tested the size of the glass's cell, or the speed of its quench.", "lab check": "This method missed its lab check on glasses. r²SCAN (or PBEsol, for one with moments) was off by a factor of 1.5 on average, where our limit for passing is 1.35, against the measured resistivities of 14 amorphous alloys of transition metals with Si, Al or N. It was too low for 12 of them, and sevenfold too low for the richest in Si. It also put two of Ti with Si in the wrong order, among three pairs that differ only in composition. All were of two elements, only one had N, and none had Cu, Ru, Rh, Ir, B, C, O or two transition metals.", "doubts": ["Some of these results are doubtful; see the notes after them."], "results": {"r²SCAN": {"the residual resistivity, in µΩ·cm": 212, "the same from each cell alone, µΩ·cm": [220, 212, 205], "the same from η of 0.2 to 0.6 eV, µΩ·cm": 209, "states at the Fermi level, per eV and atom": 0.62, "the perfect crystal's states there": 0.78, "energy over the perfect crystal, eV per atom": 0.36}, "PBEsol": {"the residual resistivity, in µΩ·cm": 199, "the same from each cell alone, µΩ·cm": [206, 200, 193], "the same from η of 0.2 to 0.6 eV, µΩ·cm": 197, "states at the Fermi level, per eV and atom": 0.69, "the perfect crystal's states there": 0.81, "energy over the perfect crystal, eV per atom": 0.338}, "LDA": {"the residual resistivity, in µΩ·cm": 198, "the same from each cell alone, µΩ·cm": [204, 198, 191], "the same from η of 0.2 to 0.6 eV, µΩ·cm": 195, "states at the Fermi level, per eV and atom": 0.69, "the perfect crystal's states there": 0.81, "energy over the perfect crystal, eV per atom": 0.343}}, "the methods' range, as % of their mean": 7, "the relaxed cells, in PBEsol": {"density, g/cm³": 7.57, "the perfect crystal's density, g/cm³": 8.06, "swelling over the perfect crystal with as many atoms, % by volume (unsure by 0.5 points or more)": 6.5, "shortest and typical distance from an atom of the first element to the nearest of the second, Å": {"Al–Al": [2.48, 2.64], "Al–Ru": [2.36, 2.48], "Ru–Ru": [2.31, 2.6]}}, "the first cell": {"vectors, Å": [[12.543, 0.0, 0.0], [0.0, 12.543, 0.0], [0.0, 0.0, 12.543]], "atoms, Å": [["Al", 5.49, 7.55, 1.44], ["Al", 4.89, 3.34, 1.16], ["Al", 6.62, 9.91, 11.15], ["Al", 6.57, 5.71, 10.7], ["Al", 7.84, 7.93, 2.8], ["Al", 10.79, 0.94, 2.38], ["Al", 1.38, 5.47, 10.37], ["Al", 0.46, 12.47, 8.59], ["Al", 7.83, 3.54, 7.37], ["Al", 0.54, 3.6, 6.05], ["Al", 1.89, 8.9, 5.66], ["Al", 10.56, 3.77, 12.36], ["Al", 2.6, 7.71, 11.37], ["Al", 11.79, 10.08, 9.32], ["Al", 11.25, 6.71, 11.89], ["Al", 0.44, 3.26, 8.8], ["Al", 6.61, 1.54, 10.78], ["Al", 0.38, 7.17, 3.27], ["Al", 9.77, 9.84, 3.09], ["Al", 2.4, 7.22, 8.38], ["Al", 0.38, 3.3, 11.55], ["Al", 9.1, 5.77, 9.1], ["Al", 5.54, 6.23, 3.65], ["Al", 11.2, 4.0, 3.66], ["Al", 4.52, 3.15, 6.66], ["Al", 1.43, 5.45, 1.17], ["Al", 8.03, 1.41, 3.39], ["Al", 4.4, 9.67, 0.41], ["Al", 6.98, 10.13, 3.78], ["Al", 9.07, 9.83, 12.14], ["Al", 4.18, 10.87, 5.08], ["Al", 11.65, 9.54, 11.95], ["Al", 3.4, 11.22, 2.27], ["Al", 7.98, 11.83, 1.79], ["Al", 12.11, 9.66, 2.16], ["Al", 3.06, 3.46, 10.04], ["Al", 4.01, 1.45, 11.54], ["Al", 9.18, 1.22, 0.3], ["Al", 0.55, 1.54, 3.6], ["Al", 1.75, 9.97, 0.65], ["Al", 4.95, 2.06, 3.68], ["Al", 9.04, 1.36, 10.07], ["Al", 10.26, 7.04, 3.65], ["Al", 7.71, 7.57, 12.52], ["Al", 10.61, 11.98, 6.01], ["Al", 2.9, 12.04, 9.57], ["Al", 4.44, 8.08, 5.46], ["Al", 8.11, 8.22, 7.57], ["Al", 9.06, 5.73, 1.51], ["Al", 12.09, 5.78, 7.99], ["Al", 7.63, 11.93, 9.26], ["Al", 4.05, 9.74, 10.16], ["Al", 4.14, 5.65, 12.39], ["Al", 1.61, 6.21, 6.01], ["Al", 2.36, 1.66, 7.51], ["Al", 5.5, 4.04, 8.87], ["Al", 4.99, 11.77, 7.78], ["Al", 0.49, 11.98, 11.7], ["Al", 8.77, 5.72, 6.05], ["Al", 10.17, 3.33, 8.8], ["Al", 5.58, 12.06, 0.38], ["Al", 10.5, 7.54, 6.43], ["Al", 2.52, 3.02, 2.54], ["Al", 5.38, 7.57, 8.91], ["Al", 6.95, 3.7, 2.77], ["Al", 6.7, 12.24, 5.51], ["Al", 7.77, 3.58, 12.36], ["Al", 8.86, 1.17, 6.56], ["Al", 3.62, 4.79, 4.81], ["Al", 1.65, 1.36, 0.48], ["Ru", 1.87, 9.24, 3.05], ["Ru", 4.67, 9.15, 3.14], ["Ru", 6.45, 9.83, 8.64], ["Ru", 2.9, 7.08, 3.9], ["Ru", 8.01, 5.65, 3.68], ["Ru", 2.92, 0.41, 4.02], ["Ru", 6.75, 1.23, 7.95], ["Ru", 8.92, 11.86, 4.19], ["Ru", 1.66, 1.42, 10.43], ["Ru", 5.35, 3.59, 11.32], ["Ru", 6.69, 2.28, 5.44], ["Ru", 7.93, 11.98, 11.79], ["Ru", 11.74, 9.0, 4.71], ["Ru", 11.72, 5.76, 5.45], ["Ru", 2.54, 4.29, 7.71], ["Ru", 1.41, 9.88, 10.69], ["Ru", 11.45, 4.9, 10.18], ["Ru", 11.44, 1.65, 7.26], ["Ru", 0.53, 7.85, 0.56], ["Ru", 0.1, 10.71, 6.55], ["Ru", 1.73, 9.76, 8.34], ["Ru", 6.5, 5.43, 0.94], ["Ru", 0.17, 8.1, 7.32], ["Ru", 3.86, 1.08, 1.61], ["Ru", 8.99, 5.67, 11.63], ["Ru", 1.42, 11.1, 4.43], ["Ru", 10.61, 11.82, 10.99], ["Ru", 8.72, 3.48, 4.8], ["Ru", 4.42, 6.13, 7.0], ["Ru", 10.51, 3.76, 6.33], ["Ru", 3.82, 5.8, 9.89], ["Ru", 9.12, 10.0, 9.58], ["Ru", 7.88, 3.61, 9.81], ["Ru", 9.47, 3.13, 2.0], ["Ru", 11.53, 5.65, 1.73], ["Ru", 5.23, 7.8, 11.53], ["Ru", 4.52, 0.84, 5.94], ["Ru", 4.36, 1.77, 8.9], ["Ru", 10.48, 11.38, 1.11], ["Ru", 6.21, 4.71, 5.57], ["Ru", 11.63, 11.62, 3.86], ["Ru", 8.8, 9.06, 5.24], ["Ru", 2.65, 3.56, 12.51], ["Ru", 2.54, 2.59, 5.13], ["Ru", 6.23, 9.74, 6.18], ["Ru", 3.74, 5.23, 2.26], ["Ru", 11.63, 1.29, 0.08], ["Ru", 3.08, 7.66, 1.36], ["Ru", 6.74, 1.66, 1.18], ["Ru", 5.34, 12.01, 10.26], ["Ru", 0.54, 0.71, 5.93], ["Ru", 2.49, 11.69, 6.88], ["Ru", 7.81, 7.82, 10.01], ["Ru", 10.38, 12.19, 8.52], ["Ru", 8.34, 11.12, 6.99], ["Ru", 10.38, 9.75, 7.3], ["Ru", 0.07, 3.14, 1.64], ["Ru", 10.63, 1.68, 4.68], ["Ru", 6.96, 5.88, 7.83], ["Ru", 5.73, 12.13, 3.12], ["Ru", 3.09, 11.74, 12.17], ["Ru", 3.96, 9.35, 7.52], ["Ru", 10.49, 7.81, 9.1], ["Ru", 11.49, 1.55, 9.96], ["Ru", 0.25, 7.61, 10.07], ["Ru", 10.07, 8.22, 1.14], ["Ru", 6.85, 9.69, 1.16], ["Ru", 0.84, 12.04, 1.87], ["Ru", 1.17, 4.79, 3.73], ["Ru", 6.79, 7.3, 5.54]]}, "notes_on_the_results": {"doubts": ["A glass has some crystalline order, by its bonds' orientations or its Bragg peaks."]}, "run_times": ["melting and quenching, on the learned potential PET-MAD-XS, 3 runs (140 atoms): 1,082 to 1,097 s each on 4 vCPUs (AMD EPYC).", "relaxations with the learned potential PET-MAD, and not DFT, 4 runs (140 to 212 atoms): 30 to 122 s each on 4 vCPUs (AMD EPYC).", "PBEsol relaxation, in VASP, 6 runs (140 to 212 atoms): 563 to 2,277 s each on 32 vCPUs (AMD EPYC, Intel Xeon).", "r²SCAN single point with optical matrix elements, in VASP, 6 runs (140 to 212 atoms): 856 to 2,964 s each on 32 vCPUs (AMD EPYC, Intel Xeon).", "PBEsol single point with optical matrix elements, in VASP, 6 runs (140 to 212 atoms): 748 to 2,095 s each on 32 vCPUs (AMD EPYC, Intel Xeon).", "LDA single point with optical matrix elements, in VASP, 6 runs (140 to 212 atoms): 374 to 1,999 s each on 32 vCPUs (AMD EPYC, Intel Xeon)."]}